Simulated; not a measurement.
{"material": "A free film of tetragonal (P4₂/nmc) HfO2 with (112) faces, 8 layers of cations thick, at +1.5% biaxial strain, bare", "series": ["A free film of tetragonal (P4₂/nmc) HfO2 with (112) faces, 8 layers of cations thick, bare. What changes is the strain.", "A free film of HfO2 with faces that come from the fluorite cube's {110}, 8 layers of cations thick, at +1.5% biaxial strain, bare. What changes is the phase and its face.", "A free film of a compound in the phase tetragonal (P4₂/nmc) with (112) faces, 8 layers of cations thick, at +1.5% biaxial strain, bare. What changes is the compound."], "method": "Plane-wave PAW DFT in VASP 6.6.1, with static nuclei and a 600 eV cutoff, on a neutral periodic film of Hf16O32 with 14 Å of vacuum and a dipole correction. It was cut from the crystal's r²SCAN+rVV10 structure (indexed on a cell of 3.565, 3.565 and 5.157 Å at 90.0°, 90.0° and 90.0°), with a face of 5.118 × 7.321 Å at 90.0°. Energies are on a 2×1 k-mesh that is shifted off Γ. Levels are on a 2×2 one with Γ, which can miss a band's edge, and so are HSE06's energies, as differences from r²SCAN+rVV10's. One-shot HSE06 is HSE06's energy and levels on r²SCAN+rVV10's orbitals, without self-consistency. There is no vibrational energy, substrate or electrode. The learned potential PET-MAD, with an electrostatic term of ours, relaxed 234 arrangements of a face on 1 cut between the layers of cations, with the inside held, and then 56 whole films. It also relaxed 24 starts made from the forms that like films take at another thickness or strain, in a smaller cell or in a like compound. With steps from PET-MAD, r²SCAN+rVV10 relaxed 6 structures, and this is the lowest that keeps the phase. The others ended -0.02, -0.02, -1.63, -1.63 and -1.63 eV from it. One that only DFT keeps may have little or no barrier against leaving its phase. No larger cell was searched, and no other phase unless this film or a like one fell into it. Every atom was free, with no symmetry. The other functionals' values are single points on that structure and on its crystal's. By our own marks, a film keeps its phase if at most a twentieth of its middle layers' bonds break, as few are new, and as vectors they lie within 0.3 Å of the crystal's on average, and keep 40% of the differences between their lengths. A bond that moves by over 1.2 Å counts as broken.", "known_errors": ["r²SCAN+rVV10's bare surface energies, as means over Wulff shapes, against 17 measured on oxides, nearly all by calorimetry on powders: 28% off on average (our mark is 25%), and 7 are too large in size; the changes between them are 79% off (mark 50%), and 37 of 49 go the right way. This missed our marks. The measurements disagree too: monoclinic ZrO2 has 3.45 J/m² by its heat of solution (Radha et al., 2009), and 1.93 by that of adsorbing water (Drazin and Castro, 2015).", "r²SCAN+rVV10's shifts of the outer atoms, against 18 from diffraction on TiO2, Al2O3, MgO and ZnO: 64% off on average (our mark is 40%), and 12 are too large in size; 16 of 18 have the right sign. This missed our marks.", "The crystals' ionisation energies in HSE06, one-shot or self-consistent, against 9 from photoemission on oxides and GaN: 7% off on average (our mark is 10%), and 3 are too large in size; the changes between them are 71% off (mark 50%), and 24 of 27 go the right way. This missed our marks.", "A search with twice the effort, from another seed, found a lower form, by over 0.02 J/m², in 0 of 40 bare films that keep their phase. The largest gain was 0.00 J/m², or 0% of their mean surface energy.", "The records give the forms so found, but a film with no such start may have missed as much.", "In PBEsol, Quantum ESPRESSO's energies for each area differ from VASP's by 1.1% on average, in 82 of our bare films.", "On average over the 348 of our bare HfO2 films that had both, one-shot HSE06 differs from self-consistent HSE06 by 0.3% in the energy for each area, +0.05 eV (+0.6%) in the ionisation energy and +0.13 eV (+2.5%) in the gap.", "Another code, our DFT code, with its own PAW files, puts the polar, antipolar and tetragonal crystals' r²SCAN+rVV10 energies over the monoclinic's within 2.1 meV per cation of VASP's, and within 3.5%."], "doubts": ["Some of these results are doubtful; see the notes after them."], "thickness_at_the_crystal's_density_nm": 1.42, "r²SCAN+rVV10_phase": "Of the 96 bonds that its middle has as cut, it has broken 4, and it has made 0 new. As vectors they lie 0.26 Å from the crystal's, and have 92% of the differences between their lengths. The coordination there is 6.6. So it keeps its phase. It is only metastable, as another film that was found lies 1.63 eV a cell (102 meV per cation) lower in r²SCAN+rVV10, at the same lattice. Of the 96 bonds that that one's middle has as cut, it has broken 12, and it has made 0 new. As vectors they lie 0.56 Å from the crystal's, and have 105% of the differences between their lengths. The coordination there is 6.8. So it has left its phase, as it was cut. Of the compound's crystals that we calculated, each turned and strained to fit, the nearest to its middle is polar orthorhombic (Pca2₁), with the atoms a root-mean-square 0.09 Å off, and the next is rhombohedral (R3), at 0.30 Å.", "energies": {"about": "The film's energy over that of its crystal under the same strain, for the area of its two faces, so it's their mean.", "surface_energy_J_per_m2": {"r²SCAN+rVV10": 2.063, "r²SCAN": 1.808, "PBEsol": 1.679, "LDA": 1.876, "one-shot HSE06": 1.643, "HSE06": 1.638, "spread_as_percent_of_the_main_value": 21}, "the_compound's_usual_phase": "monoclinic (P2₁/c)", "the_film's_energy_over_that_phase's_crystal_meV_per_cation": {"r²SCAN+rVV10": 744.5, "r²SCAN": 684.9, "PBEsol": 638.2, "LDA": 690.6, "one-shot HSE06": 647.4, "HSE06": 645.5}, "its_own_crystal's_part_of_that_meV_per_cation": {"r²SCAN+rVV10": 141.5, "r²SCAN": 156.4, "PBEsol": 147.5, "LDA": 142.3, "one-shot HSE06": 167.2, "HSE06": 166.6}}, "r²SCAN+rVV10_stress": {"about": "The film's stress beyond its crystal's, as the mean of its two faces. It's positive where a face would shrink, and x is along the cell's first axis.", "surface_stress_N_per_m": {"xx": -6.7, "yy": 0.23, "xy": -0.07}, "the_crystal's_own_GPa": {"xx": 7.11, "yy": 1.35, "xy": 0.05}}, "levels_eV": {"the_top's_vacuum_over_the_bottom's": {"r²SCAN+rVV10": 0.8, "r²SCAN": 0.8, "PBEsol": 0.75, "LDA": 0.74, "HSE06": 0.83}, "about_the_edges": "Against the vacuum beside each face. The film's own edges are its last filled and first empty levels, wherever in the film they lie. The crystal's edges are those of the bulk, placed by the mean potential at the middle layers' cations, so they leave out surface states and confinement.", "the_film's_own_edges": {"r²SCAN+rVV10": {"top": {"ionisation_energy": 6.37, "electron_affinity": 2.44}, "bottom": {"ionisation_energy": 5.57, "electron_affinity": 1.64}, "gap": 3.93}, "one-shot HSE06": {"top": {"ionisation_energy": 7.12, "electron_affinity": 2.16}, "bottom": {"ionisation_energy": 6.33, "electron_affinity": 1.37}, "gap": 4.96}, "HSE06": {"top": {"ionisation_energy": 7.07, "electron_affinity": 2.27}, "bottom": {"ionisation_energy": 6.24, "electron_affinity": 1.43}, "gap": 4.8}}, "the_crystal's_edges": {"r²SCAN+rVV10": {"top": {"ionisation_energy": 7.11, "electron_affinity": 1.99}, "bottom": {"ionisation_energy": 6.31, "electron_affinity": 1.2}, "gap": 5.12}, "one-shot HSE06": {"top": {"ionisation_energy": 7.84, "electron_affinity": 1.5}, "bottom": {"ionisation_energy": 7.04, "electron_affinity": 0.71}, "gap": 6.34}, "HSE06": {"top": {"ionisation_energy": 7.82, "electron_affinity": 1.6}, "bottom": {"ionisation_energy": 6.99, "electron_affinity": 0.76}, "gap": 6.23}}}, "r²SCAN+rVV10_structure": {"about": "Coordinations are Hoppe's effective ones, with their weighted bond lengths. An anion's charge is Bader's, with its hydrogens'. A face's anions are those down to 1.2 Å under its outer layer of cations.", "space_group_within_0.05_A": "P1", "its_cut_leaves_two_like_faces": true, "the_crystal": {"coordination": 6.6, "bond_A": 2.145, "bader_charge_e": 2.67, "anions": ["8 O on 4 cations at 2.22 Å, -1.34 e"]}, "layers_of_cations_from_the_top": {"coordination": [4.7, 5.9, 7.1, 6.7, 5.9, 6.5, 7.5, 4.9], "bond_A": [2.03, 2.093, 2.159, 2.134, 2.104, 2.109, 2.183, 2.024], "bader_charge_e": [2.57, 2.62, 2.68, 2.67, 2.65, 2.65, 2.68, 2.56]}, "spacings_between_them_A": [1.631, 1.806, 1.728, 1.782, 1.731, 1.933, 1.363], "their_changes_from_the_crystal's_percent": [-8.0, 1.8, -2.6, 0.5, -2.4, 9.0, -23.1], "each_face's_anions_and_any_foreign_ones_inside": {"top": ["3 O on 2 cations at 1.97 Å, -1.24 e", "1 O on 3 cations at 2.14 Å, -1.33 e"], "bottom": ["2 O on 2 cations at 2.00 Å, -1.25 e", "2 O on 3 cations at 2.09 Å, -1.33 e"]}, "cell_A": [[5.118, 0.0, 0.0], [0.0, 7.321, 0.0], [0.0, 0.0, 27.2]], "fractional_positions": {"O": "0.0607 0.6236 0.7419; 0.8098 0.1126 0.7199; 0.3074 0.0483 0.7179; 0.5885 0.5278 0.7148; 0.7498 0.8351 0.6579; 0.1605 0.4006 0.6578; 0.2438 0.8102 0.6488; 0.6927 0.3171 0.6436; 0.2759 0.1180 0.5986; 0.7464 0.6021 0.5910; 0.7781 0.0548 0.5805; 0.2428 0.5553 0.5777; 0.2843 0.8520 0.5308; 0.7080 0.3464 0.5291; 0.1957 0.2828 0.5187; 0.7918 0.7927 0.5162; 0.2320 0.5845 0.4650; 0.7597 0.0840 0.4644; 0.2743 0.0526 0.4522; 0.7200 0.5463 0.4515; 0.1627 0.3505 0.3956; 0.8274 0.8508 0.3953; 0.3077 0.7916 0.3870; 0.6809 0.2909 0.3851; 0.2526 0.0849 0.3371; 0.7366 0.5864 0.3370; 0.2304 0.5429 0.3213; 0.7603 0.0415 0.3207; 0.6776 0.3327 0.2684; 0.3131 0.8329 0.2683; 0.1716 0.2590 0.2585; 0.8198 0.7565 0.2581", "Hf": "0.9080 0.3849 0.7136; 0.0240 0.8680 0.7128; 0.5231 0.0658 0.6591; 0.4760 0.5754 0.6474; 0.9960 0.3231 0.5880; 0.9966 0.8211 0.5856; 0.4884 0.0942 0.5252; 0.5160 0.5925 0.5213; 0.9636 0.3252 0.4586; 0.0354 0.8317 0.4570; 0.5357 0.0353 0.3942; 0.4553 0.5338 0.3940; 0.9763 0.3078 0.3233; 0.0133 0.8076 0.3228; 0.4538 0.0905 0.2730; 0.5356 0.5898 0.2729"}}, "notes_on_the_results": {"doubts": ["Any faces with which it leaves its phase are passed over, so its faces needn't be those that it has at other thicknesses.", "No barrier towards the lower film was calculated, so this one may only rest on a shoulder on the way there."]}, "run_times": ["a crystal's r²SCAN+rVV10 relaxation in VASP, with steps from PET-MAD, 6 runs (12 atoms): 264 to 519 s each on 8 vCPUs (AMD EPYC).", "a crystal's r²SCAN+rVV10 relaxation in VASP, with steps from PET-MAD, 4 runs (12 to 24 atoms): 395 to 482 s each on 16 vCPUs (AMD EPYC, Intel Xeon).", "a search of the faces with the learned potential PET-MAD, 2 runs (48 atoms): 452 to 840 s each on 16 vCPUs (AMD EPYC, Intel Xeon).", "a film's r²SCAN+rVV10 relaxation in VASP, with steps from PET-MAD, 8 runs (48 atoms): 320 to 2,139 s each on 16 vCPUs (AMD EPYC, Intel Xeon).", "relaxations with the learned potential PET-MAD, 3 runs (48 atoms): 49 to 159 s each on 8 vCPUs (AMD EPYC, Intel Xeon).", "a film's single points in VASP, in r²SCAN+rVV10, r²SCAN, PBEsol and the LDA, with Bader's charges by critic2 (48 atoms): 1,243 s on 16 vCPUs (AMD EPYC).", "a film's one-shot HSE06 single point in VASP, after one in r²SCAN+rVV10 (48 atoms): 675 s on 16 vCPUs (Intel Xeon).", "a film's HSE06 single point in VASP, after one in r²SCAN+rVV10 (48 atoms): 4,685 s on 32 vCPUs (AMD EPYC).", "a crystal's single points in VASP, in r²SCAN+rVV10, r²SCAN, PBEsol and the LDA, with Bader's charges by critic2, 3 runs (12 atoms): 172 to 288 s each on 8 vCPUs (AMD EPYC, Intel Xeon).", "a crystal's one-shot HSE06 single point in VASP, after one in r²SCAN+rVV10, 4 runs (12 atoms): 135 to 206 s each on 8 vCPUs (AMD EPYC).", "a crystal's HSE06 single point in VASP, after one in r²SCAN+rVV10, 4 runs (12 atoms): 583 to 984 s each on 32 vCPUs (AMD EPYC).", "a crystal's single points in VASP, in r²SCAN+rVV10, r²SCAN, PBEsol and the LDA, with Bader's charges by critic2 (12 atoms): 176 s on 16 vCPUs (AMD EPYC)."]}